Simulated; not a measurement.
{"formula": "ScHfAu2", "space_group": "P4/mmm", "property": "Bader charges", "method": {"name": "r²SCAN, with Bader's analysis of the density", "program": "our DFT code", "known_error": "In our tests on over 100 crystals, our DFT code's and VASP's mean charges of an element differed by 0.01 e in the median, and by about 0.3 e at most, in perchlorates, where our DFT code's match a calculation with all the electrons."}, "notes": ["A Bader charge is not an oxidation state: in a salt it's usually smaller, and in an alloy it also counts how the atoms share the space.", "Our own script averages the atoms' charges, and gives any maximum of the density on a bond between two like atoms of a non-metal or metalloid to those atoms.", "Electrons between the atoms, as in an electride, count as an atom's unless the density has a maximum there.", "The values leave out spin–orbit coupling."], "values": {"mean_charges_e": {"Sc": 1.65, "Hf": 1.7, "Au": -1.68}, "mean_basin_volumes_Å3": {"Sc": 10.9, "Hf": 14.4, "Au": 26.1}}, "structure": {"cell": {"a": 4.819, "c": 3.34}, "sites": [["Sc", "1a", 0, 0, 0], ["Hf", "1c", 0.5, 0.5, 0], ["Au", "2e", 0, 0.5, 0.5]], "relaxed_in": "r²SCAN", "starting_structure": "a calculated one from the Alexandria database"}, "ground_state": {"method": "r²SCAN", "program": "our DFT code", "energy_above_hull_meV_per_atom": 83, "magnetic_order": "none"}, "run_times": {"this_property": ["Our DFT code, r²SCAN single point with Bader charges (4 atoms, 2,600 k-points): 22 s on 4 vCPUs (AMD EPYC)."]}}